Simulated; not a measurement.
{"fragment": "CCC", "formula": "C3", "face": "NiSi₂(111)", "about": "Part of a survey of atoms and small clusters of C, B, Si and P, some with N or O, which a precursor or co-reactant might leave in the thermal atomic layer deposition of NiSi2 on itself. The slab was cut from the crystal at rev-vdW-DF2's lattice (a = 5.437 Å), and is 10.9 Å thick, with its lowest 50% of atoms held and Si outermost. In rev-vdW-DF2 it had the lowest surface energy of 18 endings of 9 low-index faces that aren't polar, each in its smallest cell, at chemical potentials midway between those of the film's equilibria with its two neighbouring solids. In rev-vdW-DF2's tests of this slab with Cl, CO and an adatom, a finer k-mesh than the energies' moved an energy of adsorption by up to 0.02 eV (2.5%), a wider cell (where the site was the same) by 0.009 eV (1.1%), and more held layers by 0.01 eV (1.2%), where the percentages are of those energies' mean size.", "method": "Plane-wave PAW DFT. rev-vdW-DF2 made the structures and vibrations, from starts that learned potentials proposed, and r²SCAN+rVV10, optB88-vdW and RPBE are single points on those structures. optB88-vdW is close kin to rev-vdW-DF2, so their agreement shows little, and RPBE has no dispersion, so it binds large fragments too weakly. A star marks what is adsorbed. Each fragment is alone in its cell on a clean face, where a film that grows is crowded and rough. Energies are electronic, with no zero-point energy unless they say so. The slab is Ni36Si72, with its lowest 54 atoms held, in a cell of 1.15 nm² by 25 Å, with a dipole correction. Its k-mesh is 2×2 shifted for structures and 3×3 shifted for energies, which are extrapolated from a Gaussian smearing of 0.2 eV. Each energy had a search for lower electronic states. rev-vdW-DF2's also tested for a magnet, and the other methods have spin only where it found one. Free molecules and solids were relaxed in rev-vdW-DF2 too, in cells and meshes of their own, and each method has one cutoff for them and the slab. Atoms count as bonded within 1.22 times the sum of their covalent radii plus 0.1 Å, and hollows of different stacking aren't told apart. Wavenumbers are with the slab held still, so by the reduced mass the stretch of a bond to one of its atoms is too low, by up to about half where that atom is much the lighter.", "search": "The learned potential PET-MAD relaxed 112 starts, which were made by docking it at random sites. It then tried 64 changes to the lowest. Another learned potential relaxed 144 more starts. DFT relaxed 2 of the proposed structures.", "known_errors": ["Against 9 binding energies of H, O and small molecules on Ru, Rh and Ir, derived from measurements, the mean absolute error was 0.33 eV (29% of the mean size) in rev-vdW-DF2, 0.49 (43%) in r²SCAN+rVV10, 0.33 (29%) in optB88-vdW and 0.29 (25%) in RPBE. In rev-vdW-DF2, all of them were too strong. RPBE's error is mostly that of NH₃ and two alkanes, which it binds too weakly or not at all. In rev-vdW-DF2, 7 differences between them of over 0.2 eV (0.61 on average) were 25% off, and 100% had the right sign. So rev-vdW-DF2 missed our pass mark (0.2 eV and 25%, with differences under 50% off and 85% right in sign). Trends between faces are barely tested. No measured case had a halogen, a precursor or a large ligand, or was on Mo or a compound.", "No measured case had B, Si, P, a bare cluster or a C–C scission, and the error in an energy of formation grows with each atom.", "A random 75 early fragments were searched again, about three times as hard and from another seed. In rev-vdW-DF2 that found a state over 0.1 eV lower (3% of a mean formation energy) in 6 of them, by at most 0.8 eV. The larger ones among them had had about 50 to 65 starts on PET-MAD, where later ones have 112."], "first_starts_that_became_something_else_on_PET-MAD": {"cyclo[CCC]*": 10}, "formation_energy_eV": {"reaction": "3 CH4(g) → CCC* + 6 H2(g)", "rev-vdW-DF2": 6.78, "r²SCAN+rVV10": 7.39, "optB88-vdW": 6.65, "RPBE": 7.45, "range": "0.80 eV, 11% of their mean size (0.74 eV without RPBE)", "signs": "agree"}, "formation_energy_per_atom_eV": {"rev-vdW-DF2": 2.26, "r²SCAN+rVV10": 2.46, "optB88-vdW": 2.22, "RPBE": 2.48}, "in_rev-vdW-DF2": {"bonded": "C to 1 Si (×2); C to 1 Ni and 2 Si", "bonds_to_the_slab_Å": {"C1–Si(s)": [1.84], "C2–Si(s)": [2.23], "C3–Si(s)": [1.95, 1.95], "C3–Ni(s)": [2.07]}, "own_bonds_Å": {"C1–C2": 1.28, "C2–C3": 1.39}, "bader_charge_e": -2.27, "bader_charges_e": {"C1": -0.54, "C2": -0.5, "C3": -1.22}, "work_function_eV": {"clean": 4.74, "with_it": 5.19}, "d_band_centre_of_the_bonded_atoms_when_clean_eV": -2.67, "largest_move_of_a_slab_atom_Å": 0.31, "poses_and_their_eV_above_it_on_the_structures_mesh": [["C to 1 Si (×2); C to 1 Ni and 2 Si", 0.0], ["C to 2 Ni and 2 Si; C to 1 Ni and 2 Si (×2)", 0.57]], "structure_Å": "C1 0.00 0.00 1.84; C2 1.08 0.62 1.54; C3 2.19 1.26 0.99; Si(s) -0.36 -0.21 0.04; Ni(s) 1.63 0.94 -0.98; Si(s) 1.84 3.00 0.19; Si(s) 3.52 0.09 0.17"}, "run_times": ["a search for a fragment's poses with the learned potential PET-MAD (111 atoms): 776 s on 16 vCPUs (Intel Xeon).", "relaxations with a learned potential, and not DFT (111 atoms): 12 s on one shared H100.", "rev-vdW-DF2 relaxation of a slab, 3 runs (108 to 111 atoms): 33 to 148 s each on 16 vCPUs (AMD EPYC, Intel Xeon).", "rev-vdW-DF2 single point on a slab, with a search for lower electronic states, 3 runs (108 to 111 atoms): 17 to 636 s each on 16 vCPUs (AMD EPYC, Intel Xeon).", "r²SCAN+rVV10 single point on a slab, with a search for lower electronic states, 2 runs (108 to 111 atoms): 131 to 141 s each on 16 vCPUs (AMD EPYC).", "optB88-vdW single point on a slab, with a search for lower electronic states, 2 runs (108 to 111 atoms): 29 to 837 s each on 16 vCPUs (AMD EPYC, Intel Xeon).", "RPBE single point on a slab, with a search for lower electronic states, 2 runs (108 to 111 atoms): 36 to 51 s each on 16 vCPUs (AMD EPYC, Intel Xeon).", "rev-vdW-DF2 force constants of an adsorbate by finite differences in the DFT code (111 atoms): 308 s on 16 vCPUs (AMD EPYC)."]}